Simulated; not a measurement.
{"formula": "SmNiGe2", "space_group": "Cmcm", "property": "electric field gradients and quadrupole couplings", "method": {"name": "r²SCAN", "program": "our DFT code", "known_error": "In our tests on 74 crystals, 83 quadrupole couplings of various elements lay typically 10% from the measured ones, and within 25% four times in five, though small ones can be far off."}, "notes": ["The gradients are for atoms at rest. Vzz is the tensor's principal value of largest size. A coupling is the size of eQVzz/h, for the isotope's tabulated quadrupole moment Q (Stone, IAEA, INDC(NDS)-0833, 2021). A site's number counts its element's sites in the structure's order.", "The gradient at Ni is less sure than the known error says. In our repeats of gradients over 0.3 × 10²¹ V/m² that passed our other checks, our DFT code's and VASP's sizes differed by over a quarter at 17 of 48 sites of Ni and 12 of 44 of Ir, against 4% of all others.", "In our tests on five metals of lanthanides with 4f in the core, each relaxed in both codes, our DFT code's and VASP's gradients at atoms other than the lanthanide and Pt differed by up to a quarter, and small ones and their asymmetries by more.", "Any hyperfine field from the 4f moments of Sm is left out.", "The remaining notes are on the crystal's structure and ground state.", "Sm is calculated as trivalent, with its 4f electrons held in the core, so their moment and levels are left out. Its PAW file is pslibrary's, regenerated with an added f projector that was set by agreement with VASP."], "caution": "Some of these results are doubtful; see the notes after them.", "structure": {"cell": {"a": 4.175, "b": 16.635, "c": 4.168}, "sites": [["Sm", "4c", 0, 0.1084, 0.25], ["Ni", "4c", 0, 0.319, 0.25], ["Ge", "4c", 0, 0.4576, 0.25], ["Ge", "4c", 0, 0.7494, 0.25]], "relaxed_in": "r²SCAN", "starting_structure": "a calculated one from the Materials Project"}, "values": {"sites": {"Sm": {"Vzz_1e21_V_per_m2": null}, "Ni": {"Vzz_1e21_V_per_m2": -0.88, "asymmetry": 0.9, "isotope": "61Ni", "quadrupole_coupling_size_MHz": 3.43, "highest_NQR_line_MHz": 1.94}, "Ge1": {"Vzz_1e21_V_per_m2": 8.1, "asymmetry": 0.07, "Vzz_axis": "along c", "isotope": "73Ge", "quadrupole_coupling_size_MHz": 38.4, "highest_NQR_line_MHz": 6.39}, "Ge2": {"Vzz_1e21_V_per_m2": -9.59, "asymmetry": 0.16, "Vzz_axis": "along b", "isotope": "73Ge", "quadrupole_coupling_size_MHz": 45.4, "highest_NQR_line_MHz": 7.56}}}, "ground_state": {"method": "r²SCAN", "program": "our DFT code", "energy_above_hull_meV_per_atom": 0, "magnetic_order_without_4f_moments": "none"}, "notes_on_the_results": {"notes": ["In 10²¹ V/m², Vzz comes out as +4.1 (asymmetry 0.50) at Sm. That isn't given as a value, since the 4f electrons are frozen as a round shell, which leaves out their own gradient.", "By Löwdin's projections, Ge1's p orbital along the axis of Vzz holds 0.87 electrons, and the two across it 1.06 each on average; Ge2's p orbital along the axis of Vzz holds 1.15 electrons, and the two across it 0.93 each on average. These counts move charge from anions to cations, so they compare only between sites with like neighbours, and to about 0.03 electron. In our tests such counts followed large changes of a gradient, but not always those of about 10%.", "At Ni, a coarser mesh of k-points may change the gradient by up to a quarter, or by 0.04 × 10²¹ V/m² where it is small.", "Where the asymmetry is near 1, Vzz's sign and axis say little.", "The remaining notes are on the crystal's structure and ground state.", "Learned potentials relaxed some other structures of this formula and put them higher, and DFT didn't calculate them, so one may still be lower."]}, "run_times": {"this_property": ["Our DFT code, r²SCAN single point with electric field gradients, 2 runs (8 atoms): 17 s (1,296 k-points) and 24 s (2,880 k-points) on 16 vCPUs (AMD EPYC).", "Our DFT code, r²SCAN single point (8 atoms, 576 k-points): 35 s on 4 vCPUs (AMD EPYC).", "Together these used 13 vCPU-minutes."]}}